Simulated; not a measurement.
{"formula": "Sr2Ni3CuSi2", "space_group": "P3m1", "property": "surface energy and work function", "of": {"face": "(1 0 -1 1)", "terminations": ["half a plane of Ni, with Si at 0.41 Å beneath it as cut", "half a plane of Ni, with Cu at 0.54 Å beneath it as cut"]}, "method": {"name": "r²SCAN on a slab", "program": "dft", "known_error": "In our r²SCAN tests, work functions were 0.2 eV too low on average and up to 0.7 (37 faces of 16 crystals), and five elements' mean surface energies within 21% of measurement; compounds' are untested."}, "notes": ["The slab has no spin, so any moment that Ni would take up at the face is left out.", "The surface stress is rough: in our test on one face of a metal, it went from 0.8 to 1.9 N/m with the mesh and the thickness.", "The cut leaves half of one plane on each side, and a face that ends in a whole plane can have very different values.", "The slab's two sides differ, so its energy and stress are their means, and any pair of numbers is in the order of the terminations.", "The slab is bare and stoichiometric. A learned potential (PET-OMat) chose its cut and starting positions, from which r²SCAN relaxed it, with its middle held. A reconstruction may have been missed, and no other thickness was tried."], "values": {"mean_surface_energy_J_per_m2": 1.39, "work_function_eV": [4.18, 3.21], "mean_tensile_surface_stress_averaged_over_directions_N_per_m": 0.7, "outer_atoms_move_out_from_slab_middle_A": [{"Ni": -0.21}, {"Ni": -0.24}]}, "structure": {"cell": {"a": 4.034, "c": 10.536}, "sites": [["Sr", "1a", 0, 0, 0], ["Sr", "1b", "1/3", "2/3", 0.4933], ["Ni", "1a", 0, 0, 0.2774], ["Ni", "1a", 0, 0, 0.716], ["Ni", "1b", "1/3", "2/3", 0.211], ["Cu", "1b", "1/3", "2/3", 0.782], ["Si", "1c", "2/3", "1/3", 0.2446], ["Si", "1c", "2/3", "1/3", 0.7347]], "relaxed_in": "r²SCAN", "starting_structure": "a calculated one from the Open Quantum Materials Database", "slab": {"atoms": 64, "thickness_A": 13.3, "surface_cell": {"a": 8.07, "b": 11.28, "gamma": 79.7}}}, "ground_state": {"method": "r²SCAN", "program": "dft", "energy_above_hull_meV_per_atom": 8, "magnetic_order": "none"}, "notes_on_the_results": {"notes": ["The cut breaks 11.2 Sr–Ni (2.92 to 3.31 Å), 8.9 Sr–Si (3.45 to 3.51 Å), 7.8 Ni–Si (2.34 to 2.36 Å), 4.5 Cu–Si (2.38 Å), 3.3 Ni–Ni (2.43 Å), 2.2 Ni–Cu (2.43 Å) and 2.2 Sr–Cu (3.27 Å) bonds per nm², besides 2.2 Sr–Si (3.64 Å) contacts, for the two new faces together.", "Another cut of this face gives 1.41 J/m², as the mean of its two sides."]}, "run_times": {"this_property": ["The learned potential PET-OMat, first guess at the structure, which DFT may not use (8 atoms): 9 s on 4 vCPUs (AMD EPYC).", "The learned potential PET-OMat, screening and relaxations of candidate slabs, 3 runs (at most 112 atoms): from 51 s (1 face) to 3.9 min (14 faces) on 16 vCPUs, summing to 5.7 min.", "r²SCAN relaxation in a fixed cell (8 atoms, 81 k-points, cell with vacuum, 4 steps): 26 s on 4 vCPUs (Intel Xeon).", "r²SCAN relaxation in a fixed cell, 6 runs (cell with vacuum): from 27 s (16 atoms, 54 k-points, 4 steps) to 3.4 min (64 atoms, 20 k-points, 5 steps) on 16 vCPUs (AMD EPYC), summing to 10 min.", "r²SCAN single point (8 atoms, 196 k-points, cell with vacuum): 28 s on 4 vCPUs (Intel Xeon).", "r²SCAN single point, 13 runs: from 11 s (8 atoms, 1,372 k-points) to 5.8 min (64 atoms, 35 k-points, cell with vacuum) on 16 vCPUs (AMD EPYC), summing to 21 min.", "Together these used 9.8 vCPU-hours.", "These runs were for 7 cuts of its faces together."]}}